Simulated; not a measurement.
{"formula": "CaSc2Cu4Si4", "space_group": "Immm", "property": "orbital make-up of the electronic states", "method": {"name": "r²SCAN, with Löwdin's projections of the states", "program": "our DFT code", "known_error": "In our tests on 61 crystals, our DFT code and VASP agreed within 0.05 eV on a centre and 1 point on a share nine times in ten, but another choice of orbitals often changes a share by 10 to 60% of itself, and typically moves a centre by 0.1 eV, or by 0.3 for an early metal's d and 0.7 for a metal's p."}, "notes": ["Our DFT code projects the states on free atoms' orbitals, made orthogonal by Löwdin's method, and our own script averages over energy, so counts and shares are approximate.", "A shell's centre is the mean energy of the middle 80% of its filled states, over all its element's atoms, and its marks are the means around their 10% and 90% points. Its count includes its share of the bonds, so a formally empty shell has one too.", "Energies are from the Fermi level, and states are counted down to −12 eV, or −17 for Sc 3d and Si 3p. A shell may have gaps between its marks, so its centre is a mean and needn't be a level. Weight in a distant band can pull a mark far out, and the centre too.", "Densities of states are of both spins, and are converged to about 5%, except beside narrow peaks and in dips. Those at the Fermi level are averaged over about 0.1 eV, so beside a steep edge they take in its tail.", "The rest of the states lies in shells that aren't named, such as most elements' outer s, or in no orbital, as between the atoms. Most metals' empty p shells aren't projected on, so their neighbours' counts and shares take in part of that weight.", "The empty d shell of Ca is projected on for the shares, and not for the counts.", "The d shells of Ca and Sc are wide enough to take in part of the neighbours' states, so their weight in the filled states and at the Fermi level can be too high."], "values": {"filled_shells": {"Sc 3d": {"electrons_per_atom": 2.0, "centre_eV": -2.26, "lower_mark_eV": -6.7, "upper_mark_eV": -0.4}, "Cu 3d": {"electrons_per_atom": 9.7, "centre_eV": -3.59, "lower_mark_eV": -4.6, "upper_mark_eV": -2.5}, "Si 3p": {"electrons_per_atom": 3.5, "centre_eV": -3.04, "lower_mark_eV": -6.0, "upper_mark_eV": -0.7}}, "states_at_the_fermi_level_per_eV_per_atom": 0.28, "mean_states_per_eV_per_atom_in_ranges_from_the_fermi_level": {"−1.5 to 0 eV": 0.46, "−0.3 to 0 eV": 0.34, "0 to 0.3 eV": 0.25, "0 to 1.5 eV": 0.29}, "shares_at_the_fermi_level_percent": {"Si 3p": 37, "Sc 3d": 31, "Cu 3d": 15, "Ca 3d": 9, "the rest": 8}, "states_at_the_fermi_level_per_eV_per_atom_of_its_element": {"Ca 3d": 0.29, "Sc 3d": 0.49, "Cu 3d": 0.11, "Si 3p": 0.29}}, "structure": {"cell": {"a": 3.954, "b": 6.58, "c": 13.208}, "sites": [["Ca", "2a", 0, 0, 0], ["Sc", "4j", 0.5, 0, 0.374], ["Cu", "8l", 0, 0.3069, 0.3274], ["Si", "4h", 0, 0.1765, 0.5], ["Si", "4i", 0, 0, 0.2225]], "relaxed_in": "r²SCAN", "starting_structure": "a calculated one, made by putting other elements into a structure from the Materials Project or the Crystallography Open Database and relaxing it with the learned potential PET-OMat"}, "ground_state": {"method": "r²SCAN", "program": "our DFT code", "energy_above_hull_meV_per_atom": 6, "magnetic_order": "none"}, "notes_on_the_results": {"notes": ["Within 1.5 eV of the Fermi level the density of states, per eV and atom and averaged over about 0.1 eV, is highest (0.61) at the upper end of that range. Within 1.5 eV of the Fermi level it is lowest (0.15) at +0.70 eV."]}, "run_times": {"this_property": ["Our DFT code, r²SCAN single point with density of states, 2 runs (11 atoms, 9×9×9 k-mesh, 17×17×17 k-mesh for the density of states): 50 to 52 s each on 16 vCPUs (AMD EPYC).", "Of these, the runs added for the analysis of the shells (methods run: r²SCAN) used 13 vCPU-minutes.", "Of these, the runs added for the analysis of the Fermi level (methods run: r²SCAN) used 14 vCPU-minutes.", "A calculation may also rest on runs that weren't added for it."]}}